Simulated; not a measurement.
{"formula": "Mg3FePt12", "space_group": "P4/mmm", "property": "orbital make-up of the electronic states", "method": {"name": "r²SCAN, with Löwdin's projections of the states", "program": "our DFT code", "known_error": "In our tests on 61 crystals, our DFT code and VASP agreed within 0.05 eV on a centre and 1 point on a share nine times in ten, but another choice of orbitals often changes a share by 10 to 60% of itself, and typically moves a centre by 0.1 eV, or by 0.3 for an early metal's d and 0.7 for a metal's p."}, "notes": ["Our DFT code projects the states on free atoms' orbitals, made orthogonal by Löwdin's method, and our own script averages over energy, so counts and shares are approximate.", "A shell's centre is the mean energy of the middle 80% of its filled states, over all its element's atoms, and its marks are the means around their 10% and 90% points. Its count includes its share of the bonds, so a formally empty shell has one too.", "Energies are from the Fermi level, and states are counted down to −12 eV. A shell may have gaps between its marks, so its centre is a mean and needn't be a level. Weight in a distant band can pull a mark far out, and the centre too.", "Densities of states are of both spins, and are converged to about 5%, except beside narrow peaks and in dips. Those at the Fermi level are averaged over about 0.1 eV, so beside a steep edge they take in its tail.", "The rest of the states lies in shells that aren't named, such as most elements' outer s, or in no orbital, as between the atoms. Most metals' empty p shells aren't projected on, so their neighbours' counts and shares take in part of that weight.", "These states are calculated without spin–orbit coupling, which would split Pt 5d.", "The remaining notes are on the crystal's structure and ground state.", "r²SCAN puts the magnetic metals Cr, Fe and Co too low in energy beside many of their compounds, so one that has been made can seem unstable, most of all where that element is among its competing phases.", "r²SCAN can give a metal moments that are too large, or that the real one lacks, and can choose the wrong order."], "caution": "The crystal's structure or ground state is in some doubt; see the notes after the results.", "values": {"filled_shells": {"Fe 3d": {"electrons_per_atom": 6.4, "centre_eV": -4.12, "lower_mark_eV": -6.2, "upper_mark_eV": -1.3}, "Pt 5d": {"electrons_per_atom": 9.0, "centre_eV": -3.42, "lower_mark_eV": -5.8, "upper_mark_eV": -1.1}}, "states_at_the_fermi_level_per_eV_per_atom": 0.82, "mean_states_per_eV_per_atom_in_ranges_from_the_fermi_level": {"−1.5 to 0 eV": 0.83, "−0.3 to 0 eV": 0.74, "0 to 0.3 eV": 0.79, "0 to 1.5 eV": 0.49}, "shares_at_the_fermi_level_percent": {"Pt 5d": 77, "Fe 3d": 3, "the rest": 20}, "states_at_the_fermi_level_per_eV_per_atom_of_its_element": {"Fe 3d": 0.41, "Pt 5d": 0.84}}, "structure": {"cell": {"a": 3.92, "c": 15.654}, "sites": [["Mg", "1a", 0, 0, 0], ["Mg", "2g", 0, 0, 0.251], ["Fe", "1b", 0, 0, 0.5], ["Pt", "1c", 0.5, 0.5, 0], ["Pt", "1d", 0.5, 0.5, 0.5], ["Pt", "2h", 0.5, 0.5, 0.2519], ["Pt", "4i", 0, 0.5, 0.1257], ["Pt", "4i", 0, 0.5, 0.3788]], "relaxed_in": "r²SCAN", "starting_structure": "a calculated one from the Alexandria database"}, "ground_state": {"method": "r²SCAN", "program": "our DFT code", "energy_above_hull_meV_per_atom": 1, "magnetic_order": "antiferromagnetic", "kind_of_order_is_decided_in_this_method": false}, "notes_on_the_results": {"notes": ["Within 1.5 eV of the Fermi level the density of states, per eV and atom and averaged over about 0.1 eV, is highest (1.57) at the lower end of that range. Within 1.5 eV of the Fermi level it is lowest (0.17) at the upper end of that range.", "The remaining notes are on the crystal's structure and ground state.", "The magnetic order is undecided, since the lowest states are too close to rank with confidence."]}, "run_times": {"this_property": ["Our DFT code, r²SCAN single point with density of states (32 atoms, 243 k-points, 867-point k-mesh for the density of states, spin-polarised): 2.9 min on 16 vCPUs (AMD EPYC)."]}}